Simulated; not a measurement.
{"formula": "BaFeF5", "space_group": "P2_1/c", "property": "band gap and magnetic moments under pressure", "method": {"name": "r²SCAN+U (U = 2.5 eV on Fe), from cells of slightly less and more volume with the shape and atoms relaxed, at 0 K", "program": "dft", "known_error": "In our tests of r²SCAN on nine mostly stiff crystals without moments, the gap's dE/d ln V was on average 1.0 eV from the measured one and its dE/dP 7 meV per GPa, though a soft crystal's error per GPa can be many times that, and those tests say nothing of a magnet's slopes."}, "notes": ["The remaining notes are on the crystal's structure and ground state.", "In our tests on five chlorides and bromides, the gap in r²SCAN with a U was up to 1.5 eV too narrow. We have tested no fluoride, whose gap may be several eV too narrow.", "r²SCAN+U can choose the wrong magnetic order, or give one to a crystal that really has none."], "values": {"gap_slope_with_pressure_meV_per_GPa": -23.3, "gap_slope_with_log_volume_eV": 1.26, "least_direct_gap_slope_with_log_volume_eV": 1.26, "log_moment_slope_with_log_volume": 0.0, "hydrostatic_bulk_modulus_GPa": 54.2}, "structure": {"cell": {"a": 9.549, "b": 7.926, "c": 14.385, "beta": 128.03}, "sites": [["Ba", "4e", 0.1668, 0.2133, 0.3547], ["Ba", "4e", 0.2747, 0.7158, 0.5448], ["Fe", "4e", 0.2877, 0.2074, 0.6595], ["Fe", "4e", 0.3099, 0.6914, 0.3156], ["F", "4e", 0.0674, 0.2142, 0.6339], ["F", "4e", 0.1221, 0.7239, 0.1507], ["F", "4e", 0.155, 0.5558, 0.333], ["F", "4e", 0.2144, 0.6202, 0.8467], ["F", "4e", 0.2296, 0.0464, 0.5418], ["F", "4e", 0.2288, 0.1156, 0.0508], ["F", "4e", 0.3768, 0.0206, 0.7807], ["F", "4e", 0.3888, 0.1553, 0.2969], ["F", "4e", 0.4623, 0.6957, 0.7877], ["F", "4e", 0.4963, 0.6845, 0.4816]], "relaxed_in": "r²SCAN+U (U = 2.5 eV on Fe)", "starting_structure": "a measured one from the Crystallography Open Database"}, "ground_state": {"method": "r²SCAN+U", "program": "dft", "energy_above_hull_meV_per_atom": 0, "band_gap_eV": 3.79, "magnetic_order": "ferrimagnetic"}, "notes_on_the_results": {"notes": ["With 2% less and more volume (steps of 0.02 in ln V), and the shape and atoms relaxed, in the same magnetic order, the pressure changes by +1.15 and −1.02 GPa, which is a bulk modulus of 54.2 GPa. Each 1% of volume changes a by 0.27%, b by 0.36% and c by 0.23%, and the angles too.", "The r²SCAN+U gap changes by −24 meV when squeezed and by +26 meV when stretched, so dE/d ln V is 1.26 eV and dE/dP is −23.3 meV per GPa.", "The gap stays direct, so the least direct gap has nearly the same slope.", "The integral of the spin density's size, which is 0.70 μB per atom, changes by −0.01% when squeezed and by 0.00% when stretched, so d ln m/d ln V is 0.00.", "The remaining notes are on the crystal's structure and ground state.", "Its opposed Fe moments are equal, as in an antiferromagnet, and it counts as ferrimagnetic only because no symmetry relates their sites."]}, "run_times": {"this_property": ["r²SCAN+U relaxation in a fixed cell, 7 runs (56 atoms, 48 k-points, spin-polarised): from 66 s (3 steps) to 2.5 min (5 steps) on 16 vCPUs (AMD EPYC), summing to 13 min.", "r²SCAN+U single point with band energies, 3 runs (56 atoms, 48 k-points, bands at 36 k-points, spin-polarised): 89 s to 1.7 min each on 16 vCPUs (AMD EPYC), summing to 4.7 min.", "Together these used 4.7 vCPU-hours."]}}